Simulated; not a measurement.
{"formula": "PdAu5Ga4", "space_group": "C2/m", "property": "Mössbauer parameters", "of": {"nucleus": "197Au"}, "method": {"name": "r²SCAN", "program": "dft", "known_error": "Those of linear gold(I) were 11 to 38% too small, and those of square-planar gold(III) up to 1.9 mm/s off, most of all where the measured one is near zero."}, "notes": ["Spin–orbit coupling is left out, which can move the gradients at and beside Au. In our tests it moved some heavy elements' by next to nothing, and Bi's in Bi₂Se₃ by over half.", "The line was fitted to shifts from −1.47 to +2.45 mm/s, so one outside that range may be further off."], "structure": {"cell": {"a": 18.424, "b": 3.572, "c": 5.586, "beta": 100.25}, "sites": [["Pd", "2a", 0, 0, 0], ["Au", "2c", 0, 0, 0.5], ["Au", "4i", 0.2953, 0, 0.8869], ["Au", "4i", 0.3142, 0, 0.3983], ["Ga", "4i", 0.1221, 0, 0.2935], ["Ga", "4i", 0.4258, 0, 0.1803]], "relaxed_in": "r²SCAN", "starting_structure": "a calculated one from the Alexandria database"}, "values": {"sites": {"Au1": {"isomer_shift_mm_per_s": null, "quadrupole_splitting_mm_per_s": -3.79, "Vzz_1e21_V_per_m2": -35.2, "asymmetry": 0.33, "Vzz_axis": "along c (towards a neighbouring Pd)"}, "Au2": {"isomer_shift_mm_per_s": null, "quadrupole_splitting_mm_per_s": -1.96, "Vzz_1e21_V_per_m2": -18.0, "asymmetry": 0.38, "Vzz_axis": "towards a neighbouring Au"}, "Au3": {"isomer_shift_mm_per_s": null, "quadrupole_splitting_mm_per_s": -2.55, "Vzz_1e21_V_per_m2": -23.8, "asymmetry": 0.24, "Vzz_axis": "towards a neighbouring Au"}}}, "ground_state": {"method": "r²SCAN", "program": "dft", "energy_above_hull_meV_per_atom": 30, "magnetic_order": "none"}, "notes_on_the_results": {"notes": ["The parameters are for atoms at rest. Velocities are for the γ ray of 77.3 keV. The splitting has the sign of eQVzz, for the ground level's tabulated quadrupole moment Q of +547 mb (Stone, IAEA, INDC(NDS)-0833, 2021). A site's number counts its element's sites in the structure's order.", "At Au1 the isomer shift comes out as +3.04 mm/s.", "At Au2 the isomer shift comes out as +2.32 mm/s.", "At Au3 the isomer shift comes out as +2.70 mm/s.", "By Löwdin's projections in the DFT code, Au1's d orbitals hold 9.60 electrons, and dxy + dx²−y² − (dxz + dyz)/2 − dz² is +0.04, with z along the axis of Vzz; Au2's d orbitals hold 9.66 electrons, and dxy + dx²−y² − (dxz + dyz)/2 − dz² is +0.01, with z along the axis of Vzz; Au3's d orbitals hold 9.65 electrons, and dxy + dx²−y² − (dxz + dyz)/2 − dz² is +0.03, with z along the axis of Vzz. These counts move charge from anions to cations, so they compare only between sites with like neighbours, and to about 0.03 electron. A positive imbalance makes Vzz more positive, but uneven p orbitals, which aren't counted, often outweigh it.", "The isomer shift is against a source in Pt, from the density at the nucleus by a straight line that is fitted to the measured shifts of 12 sites. It misses those by nearly a fifth of their range, so the shift isn't given as a value."]}, "run_times": {"this_property": ["r²SCAN single point with electric field gradients (10 atoms, 2,592 k-points): 69 s on 16 vCPUs (Intel Xeon).", "r²SCAN single point with electric field gradients on a coarser k-mesh as a check (10 atoms, 1,080 k-points): 2.4 min on 4 vCPUs (Intel Xeon).", "r²SCAN single point (10 atoms, 560 k-points): 22 s on 16 vCPUs (AMD EPYC).", "Together these used 34 vCPU-minutes."]}}